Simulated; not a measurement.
{"formula": "TlAg2RuCl6", "space_group": "R-3", "property": "electric field gradients and quadrupole couplings", "method": {"name": "r²SCAN+rVV10", "program": "dft", "known_error": "In our tests on 74 crystals, none a known magnet or with a U, 83 quadrupole couplings lay typically 10% from the measured ones, but small ones can be far off, and in four salts with nearly degenerate d orbitals Fe's Mössbauer splittings were mostly 1.6 to 3 times too large."}, "notes": ["The gradients are for atoms at rest. Vzz is the tensor's principal value of largest size. A coupling is the size of eQVzz/h, for the isotope's tabulated quadrupole moment Q (Stone, IAEA, INDC(NDS)-0833, 2021).", "Spin–orbit coupling is left out, which can move the gradients at and beside Tl. In our tests it moved some heavy elements' by next to nothing, and Bi's in Bi₂Se₃ by over half.", "We haven't compared a gradient at Tl with measurement, so the known error doesn't cover it.", "The gradients are those of the magnetic state, whose order, uneven filling of the orbitals or slight distortion can give a site a gradient or an asymmetry that the structure's symmetry forbids. Where it makes a site's atoms differ, the largest is given. An NQR line leaves out the hyperfine field of that order, which would split it.", "The remaining notes are on the crystal's structure and ground state.", "Without a U, the gap in r²SCAN+rVV10 of a compound with moments on an open d shell can be several times too narrow.", "The magnetic orders were compared without spin–orbit coupling, which is strong on Ru, and can change which is lowest.", "r²SCAN+rVV10 can choose the wrong magnetic order, or give one to a crystal that really has none."], "structure": {"cell": {"a": 6.676, "c": 20.03}, "sites": [["Tl", "3a", 0, 0, 0], ["Ag", "6c", 0, 0, 0.1615], ["Ru", "3b", 0, 0, 0.5], ["Cl", "18f", -0.0219, 0.2789, 0.5679]], "relaxed_in": "r²SCAN+rVV10", "starting_structure": "a calculated one from the Alexandria database"}, "values": {"sites": {"Tl": {"Vzz_1e21_V_per_m2": -9.76, "asymmetry": 0.0}, "Ag": {"Vzz_1e21_V_per_m2": 4.03, "asymmetry": 0.01}, "Ru": {"Vzz_1e21_V_per_m2": 17.7, "asymmetry": 0.1, "isotope": "101Ru", "quadrupole_coupling_size_MHz": 197, "highest_NQR_line_MHz": 58.9}, "Cl": {"Vzz_1e21_V_per_m2": 12.3, "asymmetry": 0.12, "Vzz_axis": "towards a neighbouring Ru", "isotope": "35Cl", "quadrupole_coupling_size_MHz": 24.3, "highest_NQR_line_MHz": 12.2}}}, "ground_state": {"method": "r²SCAN+rVV10", "program": "dft", "energy_above_hull_meV_per_atom": 60, "magnetic_order": "antiferromagnetic"}, "notes_on_the_results": {"notes": ["Among the atoms of Cl, Vzz lies along 3 different directions.", "By Löwdin's projections, Cl's p orbital along the axis of Vzz holds 1.66 electrons, and the two across it 1.88 each on average. These counts move charge from anions to cations, so they compare only between sites with like neighbours, and to about 0.03 electron. In our tests such counts followed large changes of a gradient, but not always those of about 10%."]}, "run_times": {"this_property": ["r²SCAN+rVV10 single point with electric field gradients (20 atoms, 100 k-points, spin-polarised): 3.0 min on 16 vCPUs (Intel Xeon).", "r²SCAN+rVV10 single point (20 atoms, 100 k-points, spin-polarised): 3.1 min on 16 vCPUs (Intel Xeon).", "Together these used 98 vCPU-minutes."]}}